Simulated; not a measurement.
{"formula": "TaSe2", "space_group": "R3m", "property": "plasma frequency and Fermi velocity", "method": {"name": "r²SCAN+rVV10", "program": "The DFT code and BoltzTraP2 26.3.1", "known_error": "In our tests on 28 metals, its plasma frequencies missed the measured ones by 13% in the median and were mostly too high, most of all in the magnets Fe and FeSn, at 1.7 and 2.6 times the measured."}, "notes": ["BoltzTraP2 interpolated the bands from 1068 irreducible k-points. The sums over the Fermi surface are at 300 K, without spin–orbit coupling. The plasma frequency is Drude's, unscreened. All electrons are taken to have one mean free path λ, which isn't calculated. Correlations that make electrons heavier are left out.", "These are the figures of the magnetic order that is given, and can change much with that order."], "caution": "The crystal's structure or ground state is in some doubt; see the notes after the results.", "values": {"plasma_frequency_eV": 3.28, "rms_fermi_velocity_1e5_m_per_s": 4.28, "resistivity_times_mean_free_path_1e-16_ohm_m2": 20.8, "lowest_plasma_frequency_eV": 1.11, "highest_plasma_frequency_eV": 3.94, "resistivity_times_mean_free_path_along_best_axis_1e-16_ohm_m2": 14.5, "resistivity_times_mean_free_path_along_worst_axis_1e-16_ohm_m2": 155, "spin_polarisation_of_current_percent": 3}, "measured": ["Measured on TaSe2 (P63/mmc): plasma energy 0.746 eV (along c, from the spectral weight below 2,000 cm⁻¹, by infrared reflectivity, on a single crystal)."], "structure": {"cell": {"a": 3.469, "c": 38.142}, "sites": [["Ta", "3a", 0, 0, 0], ["Ta", "3a", 0, 0, 0.1662], ["Se", "3a", 0, 0, 0.2903], ["Se", "3a", 0, 0, 0.4561], ["Se", "3a", 0, 0, 0.543], ["Se", "3a", 0, 0, 0.7097]], "relaxed_in": "r²SCAN+rVV10", "starting_structure": "a calculated one from the Materials Project"}, "ground_state": {"method": "r²SCAN+rVV10", "program": "dft", "energy_above_hull_meV_per_atom": 9, "magnetic_order": "ferromagnetic"}, "notes_on_the_results": {"notes": ["The plasma frequency is 3.94 eV in the ab plane and 1.11 along c, with a root mean square of 3.28.", "The resistivity times λ is 14.5 × 10⁻¹⁶ Ω m² in the ab plane and 155 along c, with a harmonic mean of 20.8.", "The mean plasma frequency is 2.35 eV for the majority spin and 2.29 eV for the minority spin, which add in squares. In these sums the two spins have 0.18 and 0.31 states per eV and atom, with root-mean-square velocities of 5.02 and 3.77 × 10⁵ m/s. With one relaxation time, the current's spin polarisation is 3%, in favour of the majority spin.", "The remaining notes are on the crystal's structure and ground state.", "The crystal lies 9 meV per atom above another structure of this formula, a measured one (COD 2310532) in space group P6_3/mmc.", "DFT often gives a metal weak moments that the real one lacks, so this one's may not be real.", "The ground state leaves out spin–orbit coupling, which is strong on Ta, and can change or remove the moments, and with them the order and any gap."]}, "run_times": {"this_property": ["r²SCAN+rVV10 single point with band energies, 5 runs (6 atoms, 720 k-points, spin-polarised): from 42 s to 95 s (both of those: bands at 320 k-points) on 16 vCPUs (AMD EPYC), summing to 5.0 min.", "BoltzTraP2, band interpolation and Boltzmann transport, 3 runs (6 atoms, 10 bands): from 8 s (480 irreducible k-points) to 12 s (1,068 irreducible k-points) on 4 vCPUs (AMD EPYC), summing to 29 s.", "Together these used 83 vCPU-minutes."]}}